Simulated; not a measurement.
{"formula": "Ba3BeZr6Cl18", "space_group": "R-3c", "property": "relaxed structure and formation energy", "method": {"name": "r²SCAN+rVV10", "program": "dft"}, "notes": ["A learned potential took the relaxation's first steps, and DFT finished it. No distortion of lower symmetry was looked for, except any that an order of spins or orbitals brings, so the crystal may be unstable against one.", "The hull is built from a list of measured and predicted phases of these elements, in the same method. Most of those were relaxed by a learned potential and then loosely by DFT, which in a few left the potential's cell as it was.", "In our tests the cohesive energies of 22 transition metals missed by 0.4 eV per atom on average, and a compound carries its elements' errors in proportion.", "A label such as Ba1 counts that element's sites, in the structure's order.", "Our list of phases has no other structure of this formula, so none was compared.", "The gap of a halide in r²SCAN+rVV10 is typically 25 to 35% too narrow, by our tests."], "structure": {"cell": {"a": 9.693, "c": 52.185}, "sites": [["Ba", "6a", 0, 0, 0.25], ["Ba", "12c", 0, 0, 0.1113], ["Be", "6b", 0, 0, 0], ["Zr", "36f", 0.0164, 0.2053, 0.4746], ["Cl", "36f", 0.0173, 0.2174, 0.5578], ["Cl", "36f", 0.0256, 0.4456, 0.4473], ["Cl", "36f", 0.0979, 0.528, 0.8323]], "relaxed_in": "r²SCAN+rVV10", "before_relaxation": {"source": "a calculated one from the Materials Project", "space_group": "R-3c", "cell": {"a": 9.856, "c": 53.514}, "sites": [["Ba", "6a", 0, 0, 0.25], ["Ba", "12c", 0, 0, 0.1114], ["Be", "6b", 0, 0, 0], ["Zr", "36f", 0.0166, 0.2035, 0.4749], ["Cl", "36f", 0.0178, 0.2153, 0.5568], ["Cl", "36f", 0.0247, 0.4415, 0.4474], ["Cl", "36f", 0.0929, 0.5249, 0.8323]]}}, "values": {"formation_energy_eV_per_atom": -2.295, "energy_above_hull_meV_per_atom": 5, "cohesive_energy_eV_per_atom": 4.8, "band_gap_eV": 1.2, "gap_is_direct": false, "least_direct_gap_eV": 1.22, "density_g_per_cm3": 3.77, "volume_Å3_per_atom": 25.27, "magnetic_order": "none", "dimensions_of_bonding": 3, "is_polar": false, "nearest_neighbours_Å": {"Be–Zr": 2.33, "Zr–Cl": 2.55, "Ba–Cl": 3.09}, "neighbours": {"Ba1": "6 Cl at 3.11 Å", "Ba2": "12 Cl (9 at 3.09 to 3.46 and 3 at 3.88 Å) [distorted BaCl₁₂ cuboctahedron]", "Be": "6 Zr at 2.33 Å [octahedron]", "Zr": "1 Be at 2.33 Å, 5 Cl at 2.55 to 2.69 Å and 4 Zr (2 at 3.27 and 2 at 3.32 Å)", "Cl1": "2 Zr at 2.60 Å (79° apart) and 2 Ba at 3.45 and 3.88 Å", "Cl2": "1 Zr at 2.69 Å and 2 Ba at 3.09 and 3.11 Å", "Cl3": "2 Zr at 2.55 and 2.57 Å (80° apart) and 1 Ba at 3.46 Å"}, "lowest_mixture_of_other_formulas": [{"formula": "BeZr6Cl12", "space_group": "R-3", "share_of_atoms": 0.679, "formation_energy_eV_per_atom": -1.955, "structure_is_from": "our own calculations"}, {"formula": "BaCl2", "space_group": "Pnma", "share_of_atoms": 0.321, "formation_energy_eV_per_atom": -3.03, "structure_is_from": "the Materials Project"}], "energy_above_that_mixture_meV_per_atom": 5}, "notes_on_the_results": {"notes": ["Through its 6 Cl, Ba1 shares corners with 6 Ba (Ba–Cl–Ba 138°) and 6 Zr. Through its 12 Cl, Ba2 shares faces with 3 Zr, edges with 3 Ba and 3 Zr, and corners with 3 Ba and 6 Zr. Through its 5 Cl, Zr shares a face with 1 Ba, an edge with 1 Ba, and corners with 3 Ba and 4 Zr (Zr–Cl–Zr 79 to 80°). That count leaves out Be.", "The formation energy is relative to bcc Ba, hcp Be, ω-Zr (lower in r²SCAN+rVV10 than its usual form) and Cl₂ molecules.", "The relaxed crystal is itself among the listed phases, one from the Materials Project, and the Materials Project or the COD lists a sample in its space group.", "No lower state came from starting with parallel or opposed spins.", "The band gap is indirect, from the zone-boundary point k = (0, 0.5, 1) to Γ. The least direct gap lies at Γ. Here k is in the reciprocal axes of the conventional cell."], "on_the_method": {"known_error": "On compounds with a large volume per atom in our tests, it missed measured formation enthalpies by 0.06 eV per atom and volumes by 1.7% on average. Its competing phases and elements may have used any of our builds. Put on one zero, their energies agreed within 0.13 meV per atom in nine of ten, but about one magnetic run in fifty ended in another state."}}, "run_times": {"relaxation_and_ground_state": ["The learned potential PET-MAD, first guess at the structure, which DFT may not use (56 atoms): 12 s on 4 vCPUs (AMD EPYC).", "r²SCAN+rVV10 single point, 3 runs (56 atoms): from 17 s (4 k-points, spin-polarised, light settings) to 22 s (16 k-points, spin-polarised) on 16 vCPUs (AMD EPYC), summing to 57 s.", "r²SCAN+rVV10 single point (56 atoms, 4 k-points, light settings): 22 s on 4 vCPUs (AMD EPYC).", "r²SCAN+rVV10 relaxation (56 atoms, 16 k-points, 6 steps): 25 s on 16 vCPUs (AMD EPYC).", "r²SCAN+rVV10 single point with band energies, 2 runs (56 atoms, 16 k-points): 26 s (bands at 22 k-points) and 39 s (bands at 26 k-points) on 16 vCPUs (AMD EPYC).", "Together these used 41 vCPU-minutes."]}}